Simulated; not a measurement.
{"formula": "Ca5In6", "space_group": "Immm", "property": "orbital make-up of the electronic states", "method": {"name": "r²SCAN, with Löwdin's projections of the states", "program": "our DFT code", "known_error": "In our tests on 61 crystals, our DFT code and VASP agreed within 0.05 eV on a centre and 1 point on a share nine times in ten, but another choice of orbitals often changes a share by 10 to 60% of itself, and typically moves a centre by 0.1 eV, or by 0.3 for an early metal's d and 0.7 for a metal's p."}, "notes": ["Our DFT code projects the states on free atoms' orbitals, made orthogonal by Löwdin's method, and our own script averages over energy, so counts and shares are approximate.", "A shell's centre is the mean energy of the middle 80% of its filled states, over all its element's atoms, and its marks are the means around their 10% and 90% points. Its count includes its share of the bonds, so a formally empty shell has one too.", "Energies are from the Fermi level, and states are counted down to −17 eV. A shell may have gaps between its marks, so its centre is a mean and needn't be a level. Weight in a distant band can pull a mark far out, and the centre too.", "Densities of states are of both spins, and are converged to about 5%, except beside narrow peaks and in dips. Those at the Fermi level are averaged over about 0.1 eV, so beside a steep edge they take in its tail.", "The rest of the states lies in shells that aren't named, such as most elements' outer s, or in no orbital, as between the atoms. Most metals' empty p shells aren't projected on, so their neighbours' counts and shares take in part of that weight.", "The empty d shell of Ca is projected on for the shares, and not for the counts.", "The d shell of Ca is wide enough to take in part of the neighbours' states, so its weight at the Fermi level can be too high.", "These states are calculated without spin–orbit coupling, which would split In 5p."], "values": {"filled_shells": {"In 5s": {"electrons_per_atom": 1.5, "centre_eV": -5.21, "lower_mark_eV": -7.0, "upper_mark_eV": -2.3}, "In 5p": {"electrons_per_atom": 2.6, "centre_eV": -1.68, "lower_mark_eV": -5.0, "upper_mark_eV": -0.4}}, "states_at_the_fermi_level_per_eV_per_atom": 0.42, "mean_states_per_eV_per_atom_in_ranges_from_the_fermi_level": {"−1.5 to 0 eV": 0.63, "−0.3 to 0 eV": 0.46, "0 to 0.3 eV": 0.39, "0 to 1.5 eV": 0.46}, "shares_at_the_fermi_level_percent": {"In 5p": 56, "Ca 3d": 33, "In 5s": 6, "the rest": 5}, "states_at_the_fermi_level_per_eV_per_atom_of_its_element": {"Ca 3d": 0.31, "In 5s": 0.049, "In 5p": 0.43}}, "structure": {"cell": {"a": 5.363, "b": 7.478, "c": 15.726}, "sites": [["Ca", "2a", 0, 0, 0], ["Ca", "4i", 0, 0, 0.3105], ["Ca", "4j", 0.5, 0, 0.1576], ["In", "4h", 0, 0.1991, 0.5], ["In", "8l", 0, 0.2916, 0.1469]], "relaxed_in": "r²SCAN", "starting_structure": "a calculated one from the Alexandria database"}, "ground_state": {"method": "r²SCAN", "program": "our DFT code", "energy_above_hull_meV_per_atom": 108, "magnetic_order": "none"}, "notes_on_the_results": {"notes": ["Within 1.5 eV of the Fermi level the density of states, per eV and atom and averaged over about 0.1 eV, is highest (0.79) at −0.85 eV. It stays above half of that from −1.88 to +0.13 eV, which reaches beyond those 1.5 eV. Within 1.5 eV of the Fermi level it is lowest (0.38) at +0.30 eV."]}, "run_times": {"this_property": ["Our DFT code, r²SCAN single point with density of states, 2 runs (11 atoms, 7×7×7 k-mesh, 13×13×13 k-mesh for the density of states): 76 to 86 s each on 16 vCPUs (Intel Xeon).", "Of these, the runs added for the analysis of the shells (methods run: r²SCAN) used 23 vCPU-minutes.", "Of these, the runs added for the analysis of the Fermi level (methods run: r²SCAN) used 20 vCPU-minutes.", "A calculation may also rest on runs that weren't added for it."]}}